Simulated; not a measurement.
{"formula": "Sc5SbSe4", "space_group": "Immm", "property": "electric field gradients and quadrupole couplings", "method": {"name": "r²SCAN", "program": "dft", "known_error": "In our tests on 74 crystals, 83 quadrupole couplings of various elements lay typically 10% from the measured ones, and within 25% four times in five, though small ones can be far off."}, "notes": ["The gradients are for atoms at rest. Vzz is the tensor's principal value of largest size. A coupling is the size of eQVzz/h, for the isotope's tabulated quadrupole moment Q (Stone, IAEA, INDC(NDS)-0833, 2021). A site's number counts its element's sites in the structure's order.", "Spin–orbit coupling is left out, which can move the gradients at and beside Sb. In our tests it moved some heavy elements' by next to nothing, and Bi's in Bi₂Se₃ by over half."], "caution": "Some of these results are doubtful; see the notes after them.", "values": {"sites": {"Sc1": {"Vzz_1e21_V_per_m2": -3.56, "asymmetry": 0.01, "isotope": "45Sc", "quadrupole_coupling_size_MHz": 18.9, "highest_NQR_line_MHz": 4.05}, "Sc2": {"Vzz_1e21_V_per_m2": 0.76, "asymmetry": 0.25, "isotope": "45Sc", "quadrupole_coupling_size_MHz": 4.02, "highest_NQR_line_MHz": 0.857}, "Sc3": {"Vzz_1e21_V_per_m2": 1.38, "asymmetry": 0.05, "isotope": "45Sc", "quadrupole_coupling_size_MHz": 7.37, "highest_NQR_line_MHz": 1.58}, "Sb": {"Vzz_1e21_V_per_m2": -3.9, "asymmetry": 0.27, "Vzz_axis": "along b (towards a neighbouring Sc)", "isotope": "121Sb", "quadrupole_coupling_size_MHz": 51.2, "highest_NQR_line_MHz": 15.2}, "Se1": {"Vzz_1e21_V_per_m2": -0.3, "asymmetry": 0.94}, "Se2": {"Vzz_1e21_V_per_m2": -1.54, "asymmetry": 0.66}}}, "structure": {"cell": {"a": 3.924, "b": 5.564, "c": 19.598}, "sites": [["Sc", "2a", 0, 0, 0], ["Sc", "4i", 0, 0, 0.1993], ["Sc", "4i", 0, 0, 0.3931], ["Sb", "2d", 0.5, 0, 0.5], ["Se", "4j", 0.5, 0, 0.101], ["Se", "4j", 0.5, 0, 0.2967]], "relaxed_in": "r²SCAN", "starting_structure": "a calculated one from the Alexandria database"}, "ground_state": {"method": "r²SCAN", "program": "dft", "energy_above_hull_meV_per_atom": 44, "magnetic_order": "none"}, "notes_on_the_results": {"notes": ["By Löwdin's projections, Sb's p orbital along the axis of Vzz holds 1.39 electrons, and the two across it 1.37 each on average. These counts move charge from anions to cations, so they compare only between sites with like neighbours, and to about 0.03 electron. In our tests an imbalance of under 0.2 electron followed the gradient poorly.", "At Sc1, Sc2, Sc3, Se1 and Se2, a coarser mesh of k-points may change the gradient by up to a quarter, or by 0.04 × 10²¹ V/m² where it is small.", "Where the asymmetry is near 1, Vzz's sign and axis say little."]}, "run_times": {"this_property": ["r²SCAN single point with electric field gradients, 2 runs (10 atoms): 15 s (960 k-points) and 24 s (1,875 k-points) on 16 vCPUs (AMD EPYC).", "r²SCAN single point (10 atoms, 400 k-points): 35 s on 4 vCPUs (AMD EPYC).", "Together these used 13 vCPU-minutes."]}}